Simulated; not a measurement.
{"molecule": "NbCl3", "what": "The cross section and rate for the ionisation of niobium trichloride by electrons, with its polarisability, in the gas", "formula": "Cl3Nb", "about": "Each species is calculated as one molecule in vacuum, in its lowest form found. Molecules are chosen to fill series, and some have never been made.", "series": ["The ions of MCl3, in the gas", "The ions of NbX3, in the gas", "The ions of NbFₙCl3, in the gas", "The ions of NbF₃₋ₙClₙ, in the gas", "The ions of NbClₙ, in the gas"], "method": {"structure": "The lowest form found of the neutral, a triplet, from starts that the learned potential OrbMol-v2 proposed. It was relaxed in ωB97X-D3(BJ), in PySCF.", "cross_section": "The binary-encounter-Bethe (BEB) model of Kim and Rudd (Phys. Rev. A 50, 3954), a formula with no fitted constant, on the binding and kinetic energies of Hartree–Fock orbitals from PySCF 2.15.1. Those are in def2-TZVP. The level with the largest share (90%) of the orbital that ωB97X-D3(BJ)'s ion lacks is moved to ωB97M-V's vertical ionisation energy, as is any that lies above that, and the others keep Hartree–Fock's energies, which are often too deep. The rates depend strongly on those levels, so they're rougher than the peak. It's the total over all the ions that a collision gives, but leaves out excitation followed by autoionisation. Orbitals of like energies are listed together. Atoms beyond Ne have that basis uncontracted, and SBKJC core potentials, after Huo and Kim (Chem. Phys. Lett. 319, 576). Ionisation from those cores is left out.", "on_G₀W₀'s_levels": "The same sum, on ωB97X-D3(BJ)'s orbitals in that basis, with their binding energies from PySCF's G₀W₀ (density-fitted, by analytic continuation), and with no level moved. Each estimates a band of the photoelectron spectrum, without spin–orbit coupling, though beyond about 20 eV a real band often breaks up into satellites. Levels that DFT puts deeper than 40 eV only keep DFT's energies, and are marked so. A level's make-up is Löwdin's, in the free atoms' orbitals. Each spin has levels of its own, which only roughly stand for the ion's multiplets.", "dipole_and_polarisability": "ωB97M-V without its VV10 term, in PySCF, with all electrons in x2c-TZVPPall and diffuse functions. The polarisability is the electronic part alone, from the dipole in small static fields."}, "checks_against_measurements": ["On 1 measured peak cross section of a transition metal's compound, BEB on Hartree–Fock's levels is off by 0.30 Å² (2.0%), but that is too few to judge. BEB on G₀W₀'s levels is off by 9.7%.", "The rates, and the cross sections away from the peak, aren't checked.", "On 23 measured first photoelectron bands of transition metals' compounds (mostly closed shells), G₀W₀ is off by a mean of 0.25 eV (2.6%) and at most 0.7 eV, which passes the limit of 5% that was set beforehand. Their deeper levels aren't checked.", "On 16 measured polarisabilities (of hydrides, halides, three metallocenes and OsO4), ωB97M-V is off by a mean of 0.31 Å³ (3.6%), which passes the limit of 6% that was set beforehand, as do its trends. It had no case like this one, so this counts as unchecked."], "vertical_ionisation_energy_eV": {"ωB97M-V": 8.34, "PBE0-D3(BJ)": 8.25, "r²SCAN-D4": 8.05, "B2GP-PLYP-D3(BJ)": 8.11, "CCSD(T)": 8.18}, "Hartree–Fock_orbitals_[binding_eV,kinetic_eV,electrons]": [[10.4, 43.5, 1, "moved to the ionisation energy"], [10.9, 38.4, 1], [12.6, 23.4, 2], [13.0, 22.4, 2], [13.4, 23.1, 5], [13.7, 22.6, 2], [14.3, 25.8, 3], [14.4, 29.8, 1], [14.6, 26.4, 1], [15.1, 25.1, 1], [15.5, 27.9, 1], [29.3, 16.2, 4], [30.0, 15.5, 2], [45.4, 46.8, 1], [46.7, 45.0, 1], [47.6, 44.8, 1], [49.5, 45.0, 2], [50.3, 45.0, 1], [76.4, 31.1, 1], [78.8, 30.7, 1]], "BEB_cross_section_Å²": {"10 eV": 0.14, "12 eV": 0.357, "15 eV": 1.59, "20 eV": 5.02, "30 eV": 9.26, "50 eV": 12.6, "70 eV": 13.2, "100 eV": 12.8, "200 eV": 9.99, "500 eV": 5.79, "1000 eV": 3.49}, "its_peak": {"eV": 72, "Å²": 13.2}, "BEB_rate_coefficient_for_Maxwellian_electrons_m³_per_s": {"kT = 2 eV": {"value": 2.9e-16, "with_the_methods'_highest_and_lowest_ionisation_energies": [2.9e-16, 3.2e-16]}, "kT = 3 eV": {"value": 2.5e-15, "with_the_methods'_highest_and_lowest_ionisation_energies": [2.5e-15, 2.6e-15]}, "kT = 5 eV": {"value": 1.7e-14, "with_the_methods'_highest_and_lowest_ionisation_energies": [1.7e-14, 1.7e-14]}, "kT = 10 eV": {"value": 9.2e-14, "with_the_methods'_highest_and_lowest_ionisation_energies": [9.2e-14, 9.3e-14]}}, "on_G₀W₀'s_levels": {"G₀W₀_levels_[binding_eV,kinetic_eV,electrons,make-up]": [[8.3, 46.0, 1, "67% Nb 4d, 30% Cl 3p"], [9.0, 38.1, 1, "74% Nb 4d"], [11.9, 23.8, 2, "99% Cl 3p"], [12.3, 22.6, 3, "94% Cl 3p"], [12.6, 23.9, 4, "97% Cl 3p"], [12.7, 26.0, 1, "70% Cl 3p, 29% Nb 4d"], [12.9, 23.2, 2, "86% Cl 3p"], [13.4, 26.2, 3, "78% Cl 3p"], [13.7, 27.1, 1, "72% Cl 3p, 24% Nb 4d"], [14.1, 26.3, 2, "80% Cl 3p"], [24.7, 16.3, 4, "92% Cl 3s"], [25.3, 15.6, 2, "87% Cl 3s"], [42.0, 45.6, 2, "99% Nb 4p", "DFT's"], [43.7, 45.0, 4, "98% Nb 4p", "DFT's"], [68.4, 31.1, 2, "98% Nb 4s", "DFT's"]], "BEB_cross_section_Å²": {"10 eV": 0.209, "12 eV": 0.531, "15 eV": 2.6, "20 eV": 6.45, "30 eV": 11.2, "50 eV": 14.6, "70 eV": 15.2, "100 eV": 14.5, "200 eV": 11.2, "500 eV": 6.43, "1000 eV": 3.86}, "its_peak": {"eV": 68, "Å²": 15.2}, "BEB_rate_coefficient_for_Maxwellian_electrons_m³_per_s": {"kT = 2 eV": 4.4e-16, "kT = 3 eV": 3.5e-15, "kT = 5 eV": 2.3e-14, "kT = 10 eV": 1.1e-13}, "agreement": "Its first level, at 8.33 eV, is within 1% of ωB97M-V's vertical ionisation energy. Its peak is 15% above that on Hartree–Fock's levels, and its rate at kT = 3 eV is 42% above theirs."}, "in_ωB97M-V": {"dipole_moment_D": 0.95, "mean_polarisability_Å³": 13.2}, "atoms_in_ωB97X-D3(BJ)_Å": "Nb 0.000 0.000 0.000; Cl 1.046 -1.486 -1.384; Cl 0.011 2.249 -0.274; Cl -1.065 -1.096 1.697", "run_times": ["ωB97X-D3(BJ) relaxations of a neutral species, with its vibrations, and its single points in four functionals and with spin–orbit coupling, and its ions at that structure, its Hartree–Fock orbitals and its dipole in small fields, in PySCF (4 atoms): 799 s on 4 vCPUs (AMD EPYC).", "ωB97X-D3(BJ) single points of a neutral and its cation, with the neutral's Hartree–Fock orbitals and G0W0 levels, in PySCF (4 atoms): 76 s on 4 vCPUs (AMD EPYC)."]}